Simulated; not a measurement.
{"formula": "La7SbS5", "space_group": "Cmcm", "property": "orbital make-up of the electronic states", "method": {"name": "r²SCAN+rVV10, with Löwdin's projections of the states", "program": "our DFT code", "known_error": "In our tests on 61 crystals, our DFT code and VASP agreed within 0.05 eV on a centre and 1 point on a share nine times in ten, but another choice of orbitals often changes a share by 10 to 60% of itself, and typically moves a centre by 0.1 eV, or by 0.3 for an early metal's d and 0.7 for a metal's p."}, "notes": ["Our DFT code projects the states on free atoms' orbitals, made orthogonal by Löwdin's method, and our own script averages over energy, so counts and shares are approximate.", "A shell's centre is the mean energy of the middle 80% of its filled states, over all its element's atoms, and its marks are the means around their 10% and 90% points. Its count includes its share of the bonds, so a formally empty shell has one too.", "Energies are from the Fermi level, and states are counted down to −12 eV, or −17 for La 5d, Sb 5s, Sb 5p and S 3p. A shell may have gaps between its marks, so its centre is a mean and needn't be a level. Weight in a distant band can pull a mark far out, and the centre too.", "Densities of states are of both spins, and are converged to about 5%, except beside narrow peaks and in dips. Those at the Fermi level are averaged over about 0.1 eV, so beside a steep edge they take in its tail.", "The rest of the states lies in shells that aren't named, such as most elements' outer s, or in no orbital, as between the atoms. Most metals' empty p shells aren't projected on, so their neighbours' counts and shares take in part of that weight.", "The d shell of La is wide enough to take in part of the neighbours' states, so its weight in the filled states and at the Fermi level can be too high.", "The f shell of La is empty in the free atom, so its count is mixed in from other states, and its weight in the filled states and at the Fermi level depends much on the projection.", "These states are calculated without spin–orbit coupling, which would split Sb 5p."], "caution": "The crystal's structure or ground state is in some doubt; see the notes after the results.", "structure": {"cell": {"a": 4.227, "b": 13.694, "c": 24.713}, "sites": [["La", "4c", 0, 0.4753, 0.25], ["La", "8f", 0, 0.0944, 0.6104], ["La", "8f", 0, 0.1772, 0.173], ["La", "8f", 0, 0.3645, 0.536], ["Sb", "4c", 0, 0.8, 0.25], ["S", "4a", 0, 0, 0], ["S", "8f", 0, 0.2729, 0.0699], ["S", "8f", 0, 0.4576, 0.6404]], "relaxed_in": "r²SCAN+rVV10", "starting_structure": "a calculated one from the Alexandria database"}, "values": {"filled_shells": {"La 5d": {"electrons_per_atom": 2.1, "centre_eV": -2.76, "lower_mark_eV": null, "upper_mark_eV": -0.2}, "La 4f": {"electrons_per_atom": 0.2, "centre_eV": -2.3, "lower_mark_eV": -4.8, "upper_mark_eV": -0.1}, "Sb 5s": {"electrons_per_atom": 1.5, "centre_eV": -9.31, "lower_mark_eV": -9.4, "upper_mark_eV": -9.0}, "Sb 5p": {"electrons_per_atom": 3.6, "centre_eV": -2.58, "lower_mark_eV": -3.1, "upper_mark_eV": -1.8}, "S 3p": {"electrons_per_atom": 4.5, "centre_eV": -4.58, "lower_mark_eV": -5.3, "upper_mark_eV": -4.0}}, "states_at_the_fermi_level_per_eV_per_atom": 0.6, "mean_states_per_eV_per_atom_in_ranges_from_the_fermi_level": {"−1.5 to 0 eV": 0.41, "−0.3 to 0 eV": 0.65, "0 to 0.3 eV": 0.54, "0 to 1.5 eV": 0.91}, "shares_at_the_fermi_level_percent": {"La 5d": 76, "La 4f": 12, "S 3p": 4, "Sb 5p": 1, "the rest": 7}, "states_at_the_fermi_level_per_eV_per_atom_of_its_element": {"La 5d": 0.85, "La 4f": 0.14, "Sb 5s": 0.005, "Sb 5p": 0.07, "S 3p": 0.056}}, "ground_state": {"method": "r²SCAN+rVV10", "program": "our DFT code", "energy_above_hull_meV_per_atom": 36, "magnetic_order": "antiferromagnetic"}, "notes_on_the_results": {"notes": ["Part of La 5d lies far down, among the s bands, which pull its lower mark down to −8.3 eV, so that isn't given as a value.", "Within 1.5 eV of the Fermi level the density of states, per eV and atom and averaged over about 0.1 eV, is highest (2.13) at the upper end of that range. Within 1.5 eV of the Fermi level it is lowest (0.11) at the lower end of that range.", "The remaining notes are on the crystal's structure and ground state.", "Only some starts reach its moments, and DFT often gives such a metal moments that the real one lacks, so this one's may not be real."]}, "run_times": {"this_property": ["Our DFT code, r²SCAN+rVV10 single point with density of states (52 atoms, 81 k-points, 240-point k-mesh for the density of states, spin-polarised): 8.9 min on 16 vCPUs (AMD EPYC)."]}}